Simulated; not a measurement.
{"formula": "La2MnRhO6", "space_group": "C2/m", "property": "altermagnetism and spin splitting", "method": {"name": "r²SCAN+U (U = 1.7 eV on Mn)", "program": "dft", "known_error": "Its classing of a given order agreed with a second analysis for all 137 antiferromagnets in our tests, so it is as sure as the calculated order and structure."}, "notes": ["These values belong to the calculated collinear order, which may well not be the real one, and another order would have others.", "The remaining notes are on the crystal's structure and ground state.", "In our tests on oxides, the gap in r²SCAN with a U missed measured ones by 0.5 eV on average, and was about as often too wide as too narrow.", "r²SCAN+U can choose the wrong magnetic order, or give one to a crystal that really has none."], "caution": "The crystal's structure or ground state is in some doubt; see the notes after the results.", "values": {"is_altermagnet": false, "largest_spin_moment_within_a_sphere_μB": 3.33}, "structure": {"cell": {"a": 9.762, "b": 5.416, "c": 5.552, "beta": 122.83}, "sites": [["La", "4i", 0.2519, 0, 0.761], ["Mn", "2a", 0, 0, 0], ["Rh", "2d", 0, 0.5, 0.5], ["O", "4i", 0.2546, 0, 0.3406], ["O", "8j", 0.053, 0.2471, 0.8118]], "relaxed_in": "r²SCAN+U (U = 1.7 eV on Mn)", "starting_structure": "a calculated one from the Alexandria database"}, "ground_state": {"method": "r²SCAN+U", "program": "dft", "energy_above_hull_meV_per_atom": 20, "magnetic_order": "antiferromagnetic"}, "notes_on_the_results": {"notes": ["In the calculated order, spins are parallel out to 5.55 Å, and opposed in all of the Mn–Mn pairs at 5.58 Å and in all at 5.71 Å. The real crystal's pattern can be another.", "It isn't an altermagnet, since a translation takes one spin's atoms to the other's, which makes the two spins' bands the same at every k-point. None of the orders that were searched is one.", "The remaining notes are on the crystal's structure and ground state.", "Another structure of this formula, one from the Materials Project in space group P2_1/c, lies 6 meV per atom below the crystal."]}}